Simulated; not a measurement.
{"formula": "CuCrO2", "space_group": "R-3m", "property": "relaxed structure and ground state", "method": {"name": "vdW-DF3-opt2", "program": "VASP 6.6.1", "in_general": "The crystal is relaxed with density functional theory in VASP, a plane-wave PAW code, using vdW-DF3-opt2, a nonlocal van der Waals functional, with spin. DFT starts from a learned potential's guess (PET-MAD or PET-OMat) where that lies near the starting structure, and from the starting structure too where the guess goes far. A few collinear magnetic orders are tried wherever a moment survives, and the relaxation keeps the starting symmetry unless such an order lowers it. All this is at 0 K, for perfectly ordered crystals, without zero-point energy, spin–orbit coupling or a Hubbard U. VASP gives the energies, forces and stresses, and our own optimiser moves the atoms and the cell, with the stress corrected for the finite cutoff.", "caveats": ["This functional's exchange is a GGA's, which makes a magnetic insulator's gap far too narrow, or closes it. In our test rev-vdW-DF2 gave NiCl₂ 1.0 eV, where HSE06 gave 4.2."]}, "notes": ["This functional's exchange is a GGA's, which makes a magnetic insulator's gap far too narrow, or closes it. In our test rev-vdW-DF2 gave NiCl₂ 1.0 eV, where HSE06 gave 4.2."], "caution": "Some of these results are doubtful; see the notes after them.", "values": {"volume_Å3_per_atom": 10.73, "density_g_per_cm3": 5.71, "formation_energy_eV_per_atom": -1.578, "band_gap_eV": 1.43, "least_direct_gap_eV": 1.56, "magnetic_order": "antiferromagnetic", "net_spin_moment_μB_per_formula_unit": 0.0, "largest_atomic_spin_moment_μB": 2.29}, "structure": {"cell": {"a": 2.929, "c": 17.334}, "sites": [["Cu", "3a", 0, 0, 0], ["Cr", "3b", 0, 0, 0.5], ["O", "6c", 0, 0, 0.1068]], "relaxed_in": "vdW-DF3-opt2", "starting_structure": "a measured one from the Crystallography Open Database", "before_relaxation": {"space_group": "R-3m", "cell": {"a": 2.973, "c": 17.1}, "sites": [["Cu", "3a", 0, 0, 0], ["Cr", "3b", 0, 0, 0.5], ["O", "6c", 0, 0, 0.1079]]}}, "measured": ["Measured at an unlisted temperature: a = 2.973 Å and c = 17.100 Å (Zeitschrift für Kristallographie 211, 482, 1996; COD 8104066). The relaxed volume is 1.6% smaller. In the measured cell, the relaxed fractional coordinates put every atom within 0.02 Å of its measured place."], "notes_on_the_results": {"notes": ["Relaxed CuCrO₂: space group R-3m, 4 atoms in the primitive cell, 10.73 Å³ per atom, 5.71 g/cm³", "Neighbours: Cu has 2 O at 1.85 Å (180° apart) and 6 Cu at 2.93 Å. Cr has 6 O at 1.98 Å [CrO₆ octahedron, angles 85 to 95°]. O has 1 Cu at 1.85 Å and 3 Cr at 1.98 Å. The shortest Cr–Cr distance is 2.93 Å and Cu–Cr 3.35 Å.", "Formation energy: −1.578 eV per atom, from fcc Cu (space group Fm-3m), antiferromagnetic bcc Cr (space group Im-3m) and O₂ molecules.", "Magnetism: antiferromagnetic, with no net moment. Spins are opposed in 2/3 of the Cr–Cr pairs at 2.93 Å. The moments within atomic spheres, whose radii are about 0.4 of each atom's shortest bond and so grow with it, are Cr ±2.29 μB.", "This is the lowest state found from 11 collinear starts. On the structure relaxed from parallel spins, rougher runs with fewer k-points give the states these energies in meV per Cr, by the share of Cr–Cr pairs that are opposed: 2/3 at 2.98 Å, 1/3 at 5.17 Å and 1/3 at 5.94 Å, −29; this order (2/3 at 2.98 Å, 1/3 at 5.17 Å and 2/3 at 5.94 Å), −29; 2/3 at 2.98 Å, 1/3 at 5.17 Å and half at 5.94 Å, −28; 2/3 at 2.98 Å, 2/3 at 5.17 Å and 1/3 at 5.94 Å, −27; parallel, 0. With each relaxed and with the full k-points, this state lies 55 meV per Cr below parallel spins. The order that is lowest in the list has no final run to set against this one, so the pattern of the opposed spins is in doubt. The list leaves out further states, from −27 up.", "By our own fit to the orders' energies, the Cr–Cr pairs at 2.98 Å favour opposed spins, yet this order has 1/3 of them parallel. So a non-collinear order, which this search leaves out, is likely to be lower on the undistorted crystal, although this order's distortion can make up for that.", "This order strains the crystal by up to 0.8% and shifts atoms by up to 0.04 Å, which is averaged out in the structure above.", "Band gap (vdW-DF3-opt2): 1.43 eV, indirect. The least direct gap is 1.56 eV. That is in the zone of the magnetic cell, which is 4 times as large as the crystal's primitive cell and folds its bands."], "on_the_method": {"caveats": ["The order that is lowest in the list has no final run to set against this one, so the pattern of the opposed spins is in doubt."]}}, "run_times": {"this_calculation": ["VASP, vdW-DF3-opt2 single point, 10 runs: from 14 s (4 atoms, 108 k-points, light settings) to 1.8 min (8 atoms, 256 k-points, spin-polarised) on 16 vCPUs, summing to 7.2 min.", "VASP, vdW-DF3-opt2 single point, 8 runs (16 atoms, spin-polarised): from 62 s (64 k-points, light settings) to 4.2 min (128 k-points) on 32 vCPUs, summing to 14 min.", "The learned potential PET-OMat, finite-difference Hessian to precondition DFT's relaxation, 4 runs: from 9 s (4 atoms) to 11 s (16 atoms) on 4 vCPUs (Intel Xeon), summing to 40 s.", "VASP, vdW-DF3-opt2 relaxation, 2 runs (spin-polarised): 71 s (4 atoms, 108 k-points, 4 steps) and 4.0 min (8 atoms, 60 k-points, 6 steps) on 16 vCPUs (AMD EPYC).", "VASP, vdW-DF3-opt2 relaxation, 2 runs (16 atoms, spin-polarised): 5.5 min (36 k-points, 5 steps) and 6.5 min (30 k-points, 6 steps) on 32 vCPUs (Intel Xeon).", "VASP, vdW-DF3-opt2 single point with band energies (16 atoms, 128 k-points, bands at 247 k-points, spin-polarised): 11 min on 32 vCPUs (AMD EPYC).", "Together these used 23 vCPU-hours."]}}